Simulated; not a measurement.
{"formula": "KTlB2Br8", "space_group": "R-3", "property": "electric field gradients and quadrupole couplings", "method": {"name": "r²SCAN+rVV10", "program": "dft", "known_error": "In our tests on 74 crystals, 83 quadrupole couplings of various elements lay typically 10% from the measured ones, and within 25% four times in five, though small ones can be far off."}, "notes": ["The gradients are for atoms at rest. Vzz is the tensor's principal value of largest size. A coupling is the size of eQVzz/h, for the isotope's tabulated quadrupole moment Q (Stone, IAEA, INDC(NDS)-0833, 2021). A site's number counts its element's sites in the structure's order.", "Spin–orbit coupling is left out, which can move the gradients at and beside Tl. In our tests it moved some heavy elements' by next to nothing, and Bi's in Bi₂Se₃ by over half.", "We haven't compared a gradient at Tl with measurement, so the known error doesn't cover it.", "The remaining notes are on the crystal's structure and ground state.", "Without spin–orbit coupling, the gap in r²SCAN+rVV10 of a halide of Tl or Pb is typically about 10% too narrow.", "With spin–orbit coupling a gap in r²SCAN+rVV10 is usually too narrow, so it needn't be nearer the real one than the gap without."], "values": {"sites": {"K": {"Vzz_1e21_V_per_m2": -0.185, "asymmetry": 0.0, "isotope": "39K", "quadrupole_coupling_size_MHz": 0.27, "highest_NQR_line_MHz": 0.135}, "Tl": {"Vzz_1e21_V_per_m2": -5.78, "asymmetry": 0.0}, "B": {"Vzz_1e21_V_per_m2": -0.2, "asymmetry": 0.0, "isotope": "11B", "quadrupole_coupling_size_MHz": 0.196, "highest_NQR_line_MHz": 0.098}, "Br1": {"Vzz_1e21_V_per_m2": 48.4, "asymmetry": 0.0, "Vzz_axis": "along c (towards a neighbouring B)", "isotope": "79Br", "quadrupole_coupling_size_MHz": 361, "highest_NQR_line_MHz": 180}, "Br2": {"Vzz_1e21_V_per_m2": 45.4, "asymmetry": 0.13, "Vzz_axis": "towards a neighbouring B", "isotope": "79Br", "quadrupole_coupling_size_MHz": 339, "highest_NQR_line_MHz": 170}}}, "structure": {"cell": {"a": 6.601, "c": 28.169}, "sites": [["K", "3a", 0, 0, 0], ["Tl", "3b", 0, 0, 0.5], ["B", "6c", 0, 0, 0.2404], ["Br", "6c", 0, 0, 0.1692], ["Br", "18f", 0.0169, 0.4165, 0.9317]], "relaxed_in": "r²SCAN+rVV10", "starting_structure": "a calculated one from the Alexandria database"}, "ground_state": {"method": "r²SCAN+rVV10", "program": "dft", "energy_above_hull_meV_per_atom": 6, "magnetic_order": "none"}, "notes_on_the_results": {"notes": ["By Löwdin's projections, Br1's p orbital along the axis of Vzz holds 1.40 electrons, and the two across it 1.89 each on average; Br2's p orbital along the axis of Vzz holds 1.42 electrons, and the two across it 1.90 each on average. These counts move charge from anions to cations, so they compare only between sites with like neighbours, and to about 0.03 electron. In our tests such counts followed large changes of a gradient, but not always those of about 10%."]}, "run_times": {"this_property": ["r²SCAN+rVV10 single point with electric field gradients (12 atoms, 108 k-points): 29 s on 4 vCPUs (Intel Xeon).", "r²SCAN+rVV10 single point (12 atoms, 108 k-points): 30 s on 4 vCPUs (Intel Xeon).", "Together these used 3.9 vCPU-minutes."]}}